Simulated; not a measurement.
{"formula": "InAlSnF6", "space_group": "Cm", "property": "relaxed structure and formation energy", "method": {"name": "r²SCAN+rVV10", "program": "dft", "known_error": "On layered crystals in our tests, it missed measured formation enthalpies by 0.08 eV per atom and volumes by 1.9% on average; but in 131 F-rich crystals, r²SCAN+rVV10, mostly without a U, made every volume smaller than the measured one, by 6% on average. Its competing phases and elements may have used one too. Put on one zero, their energies agreed within 0.13 meV per atom in nine of ten, but about one magnetic run in fifty ended in another state."}, "notes": ["The values with spin–orbit coupling rest on a further run, with no atom moved. All the others leave it out.", "The hull is built from a list of measured and predicted phases of these elements, in the same method. Most of those were relaxed by a learned potential and then loosely by DFT, which in a few left the potential's cell as it was.", "A label such as F1 counts that element's sites, in the structure's order.", "The formation energy is relative to fcc In, fcc Al, grey Sn and F₂ molecules.", "Our list of phases has no other structure of this formula, so none was compared.", "The gap of a halide in r²SCAN+rVV10 is typically 25 to 35% too narrow, by our tests."], "values": {"formation_energy_eV_per_atom": -2.907, "energy_above_hull_meV_per_atom": 93, "cohesive_energy_eV_per_atom": 4.59, "band_gap_eV": 3.75, "gap_is_direct": false, "least_direct_gap_eV": 3.76, "density_g_per_cm3": 4.61, "volume_Å3_per_atom": 15.0, "magnetic_order": "none", "formation_energy_with_spin_orbit_eV_per_atom": -2.901, "band_gap_with_spin_orbit_eV": 3.71, "least_direct_gap_with_spin_orbit_eV": 3.73, "dimensions_of_bonding": 2, "is_polar": true, "nearest_neighbours_Å": {"Al–F": 1.76, "Sn–F": 2.21, "In–F": 2.39}, "neighbours": {"In": "5 F (1 at 2.39, 2 at 2.64 and 2 at 2.82 Å) [4 more F at 3.17 to 3.18 Å]", "Al": "6 F at 1.76 to 1.87 Å [AlF₆ octahedron, angles 81 to 94°]", "Sn": "5 F (1 at 2.21, 2 at 2.32 and 2 at 2.34 Å)", "F1": "1 Al at 1.76 Å and 1 In at 2.39 Å (Al–F–In 174°)", "F2": "1 Al at 1.87 Å and 1 Sn at 2.21 Å (Al–F–Sn 95°)", "F3 and F4": "1 Al at 1.80 to 1.83 Å, 1 Sn at 2.32 to 2.34 Å (Al–F–Sn 91 to 113°) and 1 In at 2.64 to 2.82 Å"}, "shortest_distances_of_other_pairs_Å": {"Al–Sn": 3.0, "In–Al": 3.71, "In–Sn": 3.85}, "lowest_mixture_of_other_formulas": [{"formula": "AlF3", "space_group": "R-3c", "share_of_atoms": 0.444, "formation_energy_eV_per_atom": -3.908, "structure_is_from": "the Materials Project"}, {"formula": "InF3", "space_group": "Pnma", "share_of_atoms": 0.444, "formation_energy_eV_per_atom": -2.841, "structure_is_by_analogy": true}, {"formula": "Sn", "share_of_atoms": 0.111}], "energy_above_that_mixture_meV_per_atom": 93}, "structure": {"cell": {"a": 9.117, "b": 6.019, "c": 4.92, "beta": 90.42}, "sites": [["In", "2a", 0, 0, 0], ["Al", "2a", 0.3351, 0, 0.4335], ["Sn", "2a", 0.6603, 0, 0.5322], ["F", "2a", 0.2013, 0, 0.6907], ["F", "2a", 0.4958, 0, 0.2008], ["F", "4b", 0.2395, 0.2162, 0.2507], ["F", "4b", 0.4477, 0.2078, 0.6101]], "relaxed_in": "r²SCAN+rVV10", "before_relaxation": {"source": "a calculated one from the Alexandria database", "space_group": "P1", "cell": {"a": 5.316, "b": 5.622, "c": 5.631, "alpha": 63.2, "beta": 89.93, "gamma": 89.85}, "sites": [["In", "1a", 0, 0, 0], ["Al", "1a", 0.4576, 0.6689, 0.6639], ["Sn", "1a", 0.5406, 0.344, 0.3507], ["F", "1a", 0.2394, 0.5047, 0.516], ["F", "1a", 0.2732, 0.9796, 0.5263], ["F", "1a", 0.2821, 0.5343, 0.9786], ["F", "1a", 0.6213, 0.7808, 0.3416], ["F", "1a", 0.633, 0.3534, 0.7788], ["F", "1a", 0.6871, 0.8168, 0.788]]}}, "notes_on_the_results": {"notes": ["DFT reaches this structure both by itself and after a learned potential has taken the relaxation's first steps. No distortion of lower symmetry was looked for, except any that an order of spins or orbitals brings, so the crystal may be unstable against one.", "The crystal's relaxation began in space group P1 with 9 atoms in the primitive cell, and ended within 0.03 Å of the higher symmetry of space group Cm.", "Through its 5 F, In shares an edge with 1 Al, and corners with 3 Al and 4 Sn. Through its 6 F, Al shares a face with 1 Sn, an edge with 1 In, and corners with 3 In and 2 Sn. Through its 5 F, Sn shares a face with 1 Al, and corners with 4 In and 2 Al.", "The strongest bonds, judged by their lengths, form layers, and the shortest contact between those is In–F at 2.82 Å.", "The InF₃ in the mixture lies 9 meV per atom below a measured form, which is in space group R-3c (COD 1535574).", "No moments survive from a start with parallel spins.", "The band gap is indirect, from a point near k = (0.01, 0.55, −0.03) to the zone-boundary point k = (1, 0, −0.5). The least direct gap lies at the zone-boundary point k = (1, 0, −0.5). Here k is in the reciprocal axes of the conventional cell."]}, "run_times": {"relaxation_and_ground_state": ["The learned potential PET-MAD, first guess at the structure, which DFT may not use (9 atoms): 25 s on 4 vCPUs (Intel Xeon).", "r²SCAN+rVV10 single point, 3 runs (9 atoms): from 9 s (48 k-points) to 21 s (64 k-points, spin-polarised) on 4 vCPUs (AMD EPYC), summing to 50 s.", "r²SCAN+rVV10 relaxation, 5 runs (9 atoms): from 4 s (80 k-points, 2 steps) to 16 s (64 k-points, 11 steps) on 16 vCPUs (AMD EPYC), summing to 50 s.", "r²SCAN+rVV10 single point with band energies (9 atoms, 80 k-points, bands at 245 k-points): 13 s on 16 vCPUs (AMD EPYC).", "r²SCAN+rVV10 single point with band energies, 2 runs (9 atoms, 80 k-points): 14 s (bands at 30 k-points) and 17 s (bands at 39 k-points) on 4 vCPUs (AMD EPYC).", "r²SCAN+rVV10+SOC single point with band energies (9 atoms, 48 k-points, bands at 14 k-points): 10 s on 16 vCPUs (AMD EPYC).", "Together these used 27 vCPU-minutes."]}}